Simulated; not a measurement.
{"formula": "La2Sn2O7", "space_group": "Fd-3m", "property": "relaxed structure and formation energy", "method": {"name": "r²SCAN", "program": "dft", "known_error": "On oxides and halides in our tests, it missed measured formation enthalpies by 0.07 eV per atom and volumes by 1% on average. Its competing phases and elements may have used one too. Put on one zero, their energies agreed within 0.13 meV per atom in nine of ten, but about one magnetic run in fifty ended in another state."}, "notes": ["A learned potential took the relaxation's first steps, and DFT finished it. No distortion of lower symmetry was looked for, except any that an order of spins or orbitals brings, so the crystal may be unstable against one.", "The values with spin–orbit coupling rest on a further run, with no atom moved. All the others leave it out.", "The hull is built from a list of measured and predicted phases of these elements, in the same method. Most of those were relaxed by a learned potential and then loosely by DFT, which in a few left the potential's cell as it was.", "A label such as O1 counts that element's sites, in the structure's order.", "The formation energy is relative to double hcp La, grey Sn and O₂ molecules.", "Our list of phases has no other structure of this formula, so none was compared.", "The gap in r²SCAN is typically 20 to 30% too narrow, by our tests."], "values": {"formation_energy_eV_per_atom": -2.813, "energy_above_hull_meV_per_atom": 0, "cohesive_energy_eV_per_atom": 5.93, "band_gap_eV": 3.52, "gap_is_direct": true, "least_direct_gap_eV": 3.52, "density_g_per_cm3": 6.75, "volume_Å3_per_atom": 14.03, "magnetic_order": "none", "formation_energy_with_spin_orbit_eV_per_atom": -2.809, "band_gap_with_spin_orbit_eV": 3.51, "least_direct_gap_with_spin_orbit_eV": 3.51, "dimensions_of_bonding": 3, "is_polar": false, "nearest_neighbours_Å": {"Sn–O": 2.08, "La–O": 2.32}, "neighbours": {"La": "8 O (2 at 2.32 and 6 at 2.63 Å, the nearest two 180° apart)", "Sn": "6 O at 2.08 Å [SnO₆ octahedron, angles 83 to 97°]", "O1": "4 La at 2.32 Å", "O2": "2 Sn at 2.08 Å (131° apart) and 2 La at 2.63 Å"}, "shortest_distances_of_other_pairs_Å": {"La–La": 3.79, "La–Sn": 3.79, "Sn–Sn": 3.79}, "lowest_mixture_of_other_formulas": [{"formula": "SnO2", "space_group": "P4_2/mnm", "share_of_atoms": 0.545, "formation_energy_eV_per_atom": -1.869, "structure_is_from": "the Materials Project"}, {"formula": "La2O3", "space_group": "P-3m1", "share_of_atoms": 0.455, "formation_energy_eV_per_atom": -3.683, "structure_is_from": "the Materials Project"}], "energy_above_that_mixture_meV_per_atom": -120}, "measured": ["The measured enthalpy of formation is −2.912 eV per atom, by drop calorimetry, taken here to be of the form with space group Fd-3m (assessed by Khoroshilov et al., 2022).", "The measured optical gap is 4.2 eV, from a plot of α² for direct transitions, at an unstated temperature, by spectroscopic ellipsometry, on an epitaxial film, taken here to be of the form with space group Fd-3m (Hensling et al., APL Materials, 2021).", "The measured bulk modulus is 183 GPa, at room temperature, by x-ray diffraction under pressure, on a powder (Childs et al., 2018).", "The measured quadrupole coupling of its La atoms is about 79 MHz, for ¹³⁹La, by wideline NMR, on a powder (Fernandes et al., 2018).", "The measured quadrupole coupling of its O atoms is 3.3 MHz, for ¹⁷O, at the site where it is larger, at room temperature, by magic-angle-spinning NMR, on a powder (Fernandes et al., 2018).", "A measured enthalpy of formation is usually for about 298 K, and from the elements in their standard states. It includes zero-point motion and the heat that the compound and its elements take up from 0 K, which a calculated formation energy leaves out.", "Measured: band gap 4.5 eV (pyrochlore).", "Measured: band gap 4.3 eV (pyrochlore).", "Measured: formation enthalpy -3091 kJ/mol (drop solution calorimetry with the oxides' enthalpies).", "Measured: formation enthalpy -3091 kJ/mol, or -2.912 eV/atom (drop solution calorimetry with the oxides' enthalpies).", "Measured: optical gap 3.93 eV (cubic, hydrothermal powder, 13 nm crystallites, from absorption edge, UV-vis diffuse reflectance)."], "structure": {"origin_choice": 2, "cell": {"a": 10.728}, "sites": [["La", "16c", 0, 0, 0], ["Sn", "16d", 0.5, 0.5, 0.5], ["O", "8a", 0.125, 0.125, 0.125], ["O", "48f", 0.4201, 0.125, 0.125]], "relaxed_in": "r²SCAN", "before_relaxation": {"source": "a calculated one from the Materials Project", "space_group": "Fd-3m", "origin_choice": 2, "cell": {"a": 10.728}, "sites": [["La", "16c", 0, 0, 0], ["Sn", "16d", 0.5, 0.5, 0.5], ["O", "8a", 0.125, 0.125, 0.125], ["O", "48f", 0.4197, 0.125, 0.125]]}}, "notes_on_the_results": {"notes": ["Through its 8 O, La shares edges with 6 La and 6 Sn. Through its 6 O, Sn shares edges with 6 La, and corners with 6 Sn (Sn–O–Sn 131°).", "The relaxed crystal is itself among the listed phases, one from the Materials Project, and the Materials Project or the COD lists a sample in its space group.", "No moments survive from a start with parallel spins.", "The band gap is direct, at Γ."]}, "run_times": {"relaxation_and_ground_state": ["r²SCAN single point, 3 runs (22 atoms): from 4 s (3×3×3 k-mesh) to 11 s (5×5×5 k-mesh) on 4 vCPUs, summing to 21 s.", "r²SCAN relaxation (22 atoms, 3×3×3 k-mesh, 5 steps): 12 s on 4 vCPUs (Intel Xeon Platinum 8488C).", "r²SCAN single point with band energies, 2 runs (22 atoms, 3×3×3 k-mesh): 5 s (bands at 2 k-points) and 10 s (bands at 20 k-points) on 4 vCPUs (AMD EPYC).", "r²SCAN+SOC single point with band energies (22 atoms, 3×3×3 k-mesh, bands at 5 k-points): 9 s on 16 vCPUs (AMD EPYC).", "Together these used 5.6 vCPU-minutes."]}}